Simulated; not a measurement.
{"formula": "FeGe2", "space_group": "C2/m", "property": "surface energy and work function", "of": {"face": "(2 0 -1)", "termination": "Ge, with Ge at 0.29 Å and Fe at 0.81 Å beneath it as cut"}, "method": {"name": "r²SCAN on a slab", "program": "dft", "known_error": "In our r²SCAN tests on four faces of Fe and Ni, work functions were 0.25 to 1.0 eV too low, and Fe's mean surface energy matched measurement; other magnets' are untested."}, "notes": ["The slab was started in the crystal's magnetic order, and no other was tried at the face.", "The surface stress is rough: in our test on one face of a metal, it went from 0.8 to 1.9 N/m with the mesh and the thickness.", "The moments are sizes, for each element's outermost atoms, however deep those lie. Each is within a sphere whose radius is about 0.4 of its atom's shortest bond, so a change in that bond at the face changes the value by that alone.", "The cut breaks 14.6 Ge–Ge (2.45 to 2.82 Å) and 9.8 Fe–Ge (2.53 Å) bonds per nm², for the two new faces together.", "The slab is bare and stoichiometric. A learned potential (PET-OMat) chose its cut and starting positions, from which r²SCAN relaxed it. A reconstruction may have been missed, and no other thickness was tried.", "The remaining notes are on the crystal's structure and ground state.", "r²SCAN puts the magnetic metals Cr, Fe and Co too low in energy beside many of their compounds, so one that has been made can seem unstable, most of all where that element is among its competing phases.", "r²SCAN can give a metal moments that are too large, or that the real one lacks, and can choose the wrong order."], "caution": "The crystal's structure or ground state is in some doubt; see the notes after the results.", "structure": {"cell": {"a": 8.659, "b": 3.275, "c": 7.21, "beta": 120.39}, "sites": [["Fe", "4i", 0.1509, 0, 0.1883], ["Ge", "4i", 0.1581, 0, 0.5495], ["Ge", "4i", 0.4034, 0, 0.1071]], "relaxed_in": "r²SCAN", "starting_structure": "a calculated one from the Alexandria database", "slab": {"atoms": 36, "thickness_A": 12.9, "surface_cell": {"a": 3.27, "b": 12.51, "gamma": 90.0}}}, "values": {"surface_energy_J_per_m2": 0.92, "work_function_eV": 4.7, "tensile_surface_stress_averaged_over_directions_N_per_m": 1.1, "outer_atoms_move_out_from_slab_middle_A": {"Ge": -0.1}, "moment_within_spheres_of_topmost_atoms_μB": {"Fe": 2.46}, "their_moment_within_spheres_in_the_crystal_μB": {"Fe": 1.69}}, "ground_state": {"method": "r²SCAN", "program": "dft", "energy_above_hull_meV_per_atom": 166, "magnetic_order": "antiferromagnetic"}, "notes_on_the_results": {"notes": ["The remaining notes are on the crystal's structure and ground state.", "Another structure of this formula, one from the Materials Project in space group I4/mcm, lies 37 meV per atom below the crystal."]}, "run_times": {"this_property": ["The learned potential PET-OMat, first guess at the structure, which DFT may not use (12 atoms): 9 s on 4 vCPUs (Intel Xeon).", "The learned potential PET-OMat, screening and relaxations of candidate slabs, 3 runs (at most 96 atoms): from 38 s (1 face) to 2.6 min (13 faces) on 16 vCPUs (AMD EPYC), summing to 3.9 min.", "r²SCAN relaxation in a fixed cell, 3 runs (spin-polarised, cell with vacuum): from 82 s (24 atoms, 55 k-points, 6 steps) to 2.2 min (36 atoms, 33 k-points, 7 steps) on 16 vCPUs (Intel Xeon), summing to 5.3 min.", "r²SCAN single point, 6 runs (spin-polarised): from 44 s (12 atoms, 1,360 k-points) to 3.1 min (24 atoms, 119 k-points, cell with vacuum) on 16 vCPUs, summing to 9.7 min.", "Together these used 5.0 vCPU-hours.", "These runs were for 3 cuts of its faces together."]}}